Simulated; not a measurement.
{"formula": "SnSe", "space_group": "Pnma", "property": "point defect", "of": {"defect": "As on Se's site"}, "method": {"name": "HSE06 supercell at one k-point, with the atoms held where r²SCAN+rVV10 left them after a search in PBEsol, and corrected for its size", "program": "VASP 6.6.1, with our DFT code for the band gap and the permittivities, and pydefect 0.10.1 for the correction"}, "notes": ["Charges from +1 to −1 were calculated, in a supercell of 48 atoms whose images lie 10.0 Å apart. There, at one mean-value k-point, away from Γ, VASP relaxed nine defect structures with PBEsol, and then, with r²SCAN+rVV10, the best at each charge that the defect held. A relaxation stops, often at its first step in the second functional, once it is predicted to gain under 4 meV more in the first or 8 meV in the second, and that gain is counted. One that runs out of steps may have up to 50 meV left. The size correction (after Kumagai and Oba) uses a static permittivity of 26 to 37 by axis.", "Only the nearest neighbours are listed, so longer bonds may be left out."], "caution": "Some of these results are doubtful; see the notes after them.", "structure": {"cell": {"a": 11.528, "b": 4.121, "c": 4.577}, "sites": [["Sn", "4c", 0.1179, 0.25, 0.1162], ["Se", "4c", 0.3536, 0.25, 0.0145]], "relaxed_in": "r²SCAN+rVV10", "starting_structure": "a calculated one from the Open Quantum Materials Database"}, "values": {"host_band_gap_eV": 1.04, "stable_charges": [0, -1], "transition_levels": [{"charges": "0/-1", "above_valence_band_eV": null, "below_conduction_band_eV": null}]}, "ground_state": {"method": "r²SCAN+rVV10", "program": "our DFT code", "energy_above_hull_meV_per_atom": 0, "magnetic_order": "none"}, "notes_on_the_results": {"notes": ["VASP then ran HSE06 on three of the defect's structures and on the perfect cell, with the atoms held. Those are the states that were stable in r²SCAN or might become so, and the hybrid hasn't tested any other charge. The valence-band top is the perfect cell's highest level, moved by r²SCAN's step from its k-point to the true top, and the gap of 1.0 eV is HSE06's by our DFT code. These values leave out spin–orbit coupling, which narrows the ground state's gap by 0.03 eV.", "A carrier is widely spread in the hybrid. In so small a cell its exchange with itself and the size correction then make its level too deep, so that isn't settled. In our tests such acceptors came out 0.15 to 0.35 eV deeper than measured.", "As the Fermi level rises through the gap, the defect's charge goes from 0 to −1. (0/−1) isn't settled, and came out 0.29 eV above the valence-band top and 0.76 eV below the conduction-band bottom. No positive state was found to be stable in the gap (though the crossing (+1/0) lies only 0.19 eV inside the valence band).", "Counting from the valence-band top, the study from r²SCAN+rVV10's energies, in the same gap, has (0/−1) at 0.13 eV.", "At a charge of −1, it has 6 Sn at 2.71 to 3.31 Å, where Se had 6 Sn at 2.76 to 3.48 Å. At a charge of 0, with one unpaired electron and 35% of the atoms' spin on one As, one Sn and four Se, it has 6 Sn at 2.72 to 3.30 Å, where Se had 5 Sn at 2.76 to 3.46 Å.", "At a charge of 0 a carrier has a wide orbital, which in so small a cell gains up to 0.10 eV too much by exchange with itself, so it may be bound that much less.", "The remaining notes are on the crystal's structure and ground state.", "The crystal's relaxation began in space group Pmc2_1 with 8 atoms in the primitive cell, and ended within 0.03 Å of the higher symmetry of space group Pnma.", "At its size, the gap in r²SCAN+rVV10 is typically 20 to 40% too narrow, by our tests, and can be under half the real one."], "on_the_method": {"known_error": "Only two deep acceptors' levels were checked, which were 0.06 and 0.13 eV deeper than measured."}}, "run_times": {"this_property": ["Our DFT code, r²SCAN single point, 2 runs (8 atoms): 8 s (48 k-points) and 13 s (192 k-points) on 4 vCPUs (AMD EPYC).", "Our DFT code, r²SCAN single point with band energies, 3 runs (8 atoms, 48 k-points): from 11 s (bands at 27 k-points) to 17 s (bands at 50 k-points) on 4 vCPUs (AMD EPYC), summing to 45 s.", "Our DFT code, HSE06 single point with band energies (8 atoms, 72 k-points, bands at 5 k-points): 94 s on 16 vCPUs (AMD EPYC).", "Our DFT code, r²SCAN single point with band energies (8 atoms, 96 k-points, bands at 4 k-points): 16 s on 4 vCPUs (Intel Xeon).", "Our DFT code, r²SCAN DFPT Γ-point phonons, permittivity and Born charges with their ground state (8 atoms, 100 k-points, 440-point k-mesh for the density and further k-points of its own for the field's response): 2.2 min on 16 vCPUs (AMD EPYC).", "pydefect, finite-size charge corrections, 10 runs: 2 to 3 s each on 4 vCPUs (AMD EPYC), summing to 28 s.", "Its runs, timed or not, include those on the perfect crystal, and the semilocal search for the defect's structures."]}}